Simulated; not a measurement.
{"material": "amorphous Nd₀.₆Hf₀.₄O₁.₇ on GaN", "family": "amorphous insulators on GaN and silicon carbide", "design": {"channel": "GaN", "host": "Nd", "guest": "Hf", "share": 0.4, "nitrogen": 0}, "what": "one periodic stack of partly crystallised Nd₀.₆Hf₀.₄O₁.₇ and GaN(0001), with two interfaces", "formula": "Ga120Hf15Nd22H18N120O72", "method": "Quenched from the melt with the learned potential PET-MAD, and partly relaxed in r²SCAN (our DFT code) with the channel's inner planes held. The barriers use this stack's line-up, HSE06 edges for the channel, and dielectric-dependent PBE0 edges for the vibrating glass. The channel is two mirrored halves, whose backs are capped with hydrogen and face each other across a gap.", "check_against_measurements": {"summary": "Barriers for holes were compared with 18 photoemission values from three groups, mostly of simple oxides on GaN. A change of insulator within one group's values was 0.63 eV off, against 1.03 eV for predicting no change, but among the metal oxides alone it was hardly better than predicting no change. Barriers for electrons failed the same check (1.6 eV off, no better than no change), and oxynitrides, the interface's own dipole and the other properties are unchecked.", "properties": {"barrier for holes": {"bar": "missed, with an error in a change of 0.63 eV, where 0.5 was allowed and predicting no change gives 1.03", "least_change_taken_as_resolved": "0.65 eV"}}, "failed": {"barrier for electrons": "an error in a change of 1.63 eV, against a bar of 0.50 and 1.60 for predicting no change"}}, "known_limit": "Against 12 measured cases on GaN and SiC, ten of this method's conduction edges were within about 0.8 eV, as often high as low. MgO's was about 3 eV too low, and that of an oxide of Al and Ti 1.5 eV too high. So a change in the barrier for electrons between insulators was no better than predicting none. Where our DFT code holds a lanthanide's 4f shell in the core, it uses pslibrary's PAW files with an added f projector. That projector was set by agreement with VASP, so a repeat in VASP isn't wholly independent.", "caveats": ["The learned potential treated Nd as La. DFT has Nd with its 4f shell in the core, so the edges leave out any 4f levels.", "By our own rule, a cell is partly crystallised if its cations' strongest Bragg peak is over half a perfect crystal's. Glassy ones have 0.15 to 0.4 of it, and some lie between.", "The hybrid's gaps of these glasses can miss those of real films by about 2 eV either way. Silica's is 9.9 eV against a measured 8.9 (Afanas'ev and Stesmans, 2000), and MgO's barriers on GaN are 2.3 eV for holes and 0.1 for electrons, against a measured 1.2 and 2.8 (Supardan and colleagues, 2019)."], "quench_ps": 13.8, "partly_crystallised": true, "strongest_bragg_peak_of_the_cations": 0.558, "barriers_ev": {"electrons": 1.59, "holes": 0.969}, "r2scan_gap_at_one_k_point_ev": 2.229, "largest_force_left_ev_angstrom": 0.054, "structure_from_learned_potential": {"lattice_angstrom": [[9.567, 5.524, 0.0], [-9.567, 5.524, 0.0], [0.0, 0.0, 46.171]], "sites_fractional": [["Ga", 0.0003, 0.4942, 0.6047], ["Ga", 0.17, 0.8316, 0.6089], ["Ga", 0.0004, 0.9994, 0.6074], ["Ga", 0.167, 0.3318, 0.6088], ["Ga", 0.3393, 0.6671, 0.6079], ["Ga", 0.3309, 0.1639, 0.6069], ["Ga", 0.4997, 0.4976, 0.6085], ["Ga", 0.6732, 0.8344, 0.6088], ["Ga", 0.5023, 0.9964, 0.6076], ["Ga", 0.6637, 0.3315, 0.6049], ["Ga", 0.8457, 0.6672, 0.608], ["Ga", 0.833, 0.1659, 0.6044], ["N", 0.1703, 0.665, 0.5944], ["N", 0.3357, 0.9968, 0.5941], ["N", 0.1662, 0.1663, 0.5939], ["N", 0.3346, 0.4994, 0.594], ["N", 0.5053, 0.8327, 0.5942], ["N", 0.4972, 0.3323, 0.5933], ["N", 0.6722, 0.6656, 0.5959], ["N", 0.834, 0.9984, 0.593], ["N", 0.664, 0.1635, 0.5927], ["N", 0.8336, 0.4965, 0.5927], ["N", 0.007, 0.8362, 0.5937], ["N", 0.0027, 0.3295, 0.5924], ["Ga", 0.1679, 0.6673, 0.5516], ["Ga", 0.3335, 0.9992, 0.5517], ["Ga", 0.1664, 0.1669, 0.5516], ["Ga", 0.3333, 0.4997, 0.5518], ["Ga", 0.501, 0.8333, 0.5516], ["Ga", 0.4991, 0.3335, 0.5511], ["Ga", 0.6674, 0.6665, 0.5524], ["Ga", 0.8333, 0.999, 0.551], ["Ga", 0.6657, 0.1658, 0.5507], ["Ga", 0.8333, 0.5, 0.5508], ["Ga", 0.0013, 0.8339, 0.5516], ["Ga", 0.0012, 0.3329, 0.5506], ["N", 0.0, 0.5, 0.5376], ["N", 0.1667, 0.8333, 0.5376], ["N", 0.0, 0.0, 0.5376], ["N", 0.1667, 0.3333, 0.5376], ["N", 0.3333, 0.6667, 0.5376], ["N", 0.3333, 0.1667, 0.5376], ["N", 0.5, 0.5, 0.5376], ["N", 0.6667, 0.8333, 0.5376], ["N", 0.5, 0.0, 0.5376], ["N", 0.6667, 0.3333, 0.5376], ["N", 0.8333, 0.6667, 0.5376], ["N", 0.8333, 0.1667, 0.5376], ["Ga", 0.0, 0.5, 0.4952], ["Ga", 0.1667, 0.8333, 0.4952], ["Ga", 0.0, 0.0, 0.4952], ["Ga", 0.1667, 0.3333, 0.4952], ["Ga", 0.3333, 0.6667, 0.4952], ["Ga", 0.3333, 0.1667, 0.4952], ["Ga", 0.5, 0.5, 0.4952], ["Ga", 0.6667, 0.8333, 0.4952], ["Ga", 0.5, 0.0, 0.4952], ["Ga", 0.6667, 0.3333, 0.4952], ["Ga", 0.8333, 0.6667, 0.4952], ["Ga", 0.8333, 0.1667, 0.4952], ["N", 0.1667, 0.6667, 0.4813], ["N", 0.3333, 1.0, 0.4813], ["N", 0.1667, 0.1667, 0.4813], ["N", 0.3333, 0.5, 0.4813], ["N", 0.5, 0.8333, 0.4813], ["N", 0.5, 0.3333, 0.4813], ["N", 0.6667, 0.6667, 0.4813], ["N", 0.8333, 1.0, 0.4813], ["N", 0.6667, 0.1667, 0.4813], ["N", 0.8333, 0.5, 0.4813], ["N", 0.0, 0.8333, 0.4813], ["N", 1.0, 0.3333, 0.4813], ["Ga", 0.1667, 0.6667, 0.4389], ["Ga", 0.3333, 1.0, 0.4389], ["Ga", 0.1667, 0.1667, 0.4389], ["Ga", 0.3333, 0.5, 0.4389], ["Ga", 0.5, 0.8333, 0.4389], ["Ga", 0.5, 0.3333, 0.4389], ["Ga", 0.6667, 0.6667, 0.4389], ["Ga", 0.8333, 1.0, 0.4389], ["Ga", 0.6667, 0.1667, 0.4389], ["Ga", 0.8333, 0.5, 0.4389], ["Ga", 0.0, 0.8333, 0.4389], ["Ga", 1.0, 0.3333, 0.4389], ["N", 0.0, 0.5, 0.4251], ["N", 0.1667, 0.8333, 0.4251], ["N", 0.0, 0.0, 0.4251], ["N", 0.1667, 0.3333, 0.4251], ["N", 0.3333, 0.6667, 0.4251], ["N", 0.3333, 0.1667, 0.4251], ["N", 0.5, 0.5, 0.4251], ["N", 0.6667, 0.8333, 0.4251], ["N", 0.5, 0.0, 0.4251], ["N", 0.6667, 0.3333, 0.4251], ["N", 0.8333, 0.6667, 0.4251], ["N", 0.8333, 0.1667, 0.4251], ["Ga", 0.0, 0.5, 0.3827], ["Ga", 0.1667, 0.8333, 0.3827], ["Ga", 0.0, 0.0, 0.3827], ["Ga", 0.1667, 0.3333, 0.3827], ["Ga", 0.3333, 0.6667, 0.3827], ["Ga", 0.3333, 0.1667, 0.3827], ["Ga", 0.5, 0.5, 0.3827], ["Ga", 0.6667, 0.8333, 0.3827], ["Ga", 0.5, 0.0, 0.3827], ["Ga", 0.6667, 0.3333, 0.3827], ["Ga", 0.8333, 0.6667, 0.3827], ["Ga", 0.8333, 0.1667, 0.3827], ["N", 0.1667, 0.6667, 0.3688], ["N", 0.3333, 1.0, 0.3688], ["N", 0.1667, 0.1667, 0.3688], ["N", 0.3333, 0.5, 0.3688], ["N", 0.5, 0.8333, 0.3688], ["N", 0.5, 0.3333, 0.3688], ["N", 0.6667, 0.6667, 0.3688], ["N", 0.8333, 1.0, 0.3688], ["N", 0.6667, 0.1667, 0.3688], ["N", 0.8333, 0.5, 0.3688], ["N", 0.0, 0.8333, 0.3688], ["N", 1.0, 0.3333, 0.3688], ["H", 0.3333, 1.0, 0.3467], ["H", 0.1667, 0.1667, 0.3467], ["H", 0.3333, 0.5, 0.3467], ["H", 0.5, 0.8333, 0.3467], ["H", 0.6667, 0.6667, 0.3467], ["H", 0.6667, 0.1667, 0.3467], ["H", 0.8333, 0.5, 0.3467], ["H", 0.0, 0.8333, 0.3467], ["H", 1.0, 0.3333, 0.3467], ["Ga", 0.0082, 0.5213, 0.0012], ["Ga", 0.1505, 0.8117, 0.0023], ["Ga", 0.9895, 0.989, 0.9993], ["Ga", 0.1614, 0.3293, 0.9983], ["Ga", 0.3356, 0.6637, 0.0018], ["Ga", 0.317, 0.1536, 0.001], ["Ga", 0.4991, 0.4904, 0.9983], ["Ga", 0.6658, 0.8303, 0.9979], ["Ga", 0.4946, 0.997, 0.9997], ["Ga", 0.6718, 0.3336, 0.0016], ["Ga", 0.8362, 0.6648, 0.008], ["Ga", 0.8312, 0.1673, 0.9976], ["N", 0.1768, 0.6657, 0.0178], ["N", 0.3217, 0.9873, 0.0134], ["N", 0.154, 0.161, 0.0136], ["N", 0.3342, 0.4935, 0.013], ["N", 0.5018, 0.8325, 0.0132], ["N", 0.4944, 0.3231, 0.0128], ["N", 0.6644, 0.6608, 0.0127], ["N", 0.8289, 0.9985, 0.013], ["N", 0.6635, 0.1626, 0.0138], ["N", 0.8346, 0.4988, 0.0165], ["N", 0.9988, 0.8324, 0.0165], ["N", 0.999, 0.3414, 0.0112], ["Ga", 0.1681, 0.6665, 0.0584], ["Ga", 0.3325, 0.9983, 0.0561], ["Ga", 0.1646, 0.1662, 0.056], ["Ga", 0.333, 0.4986, 0.0558], ["Ga", 0.5005, 0.8338, 0.0559], ["Ga", 0.4992, 0.3321, 0.0558], ["Ga", 0.6644, 0.6663, 0.0566], ["Ga", 0.8327, 0.0002, 0.0554], ["Ga", 0.6667, 0.1655, 0.056], ["Ga", 0.8336, 0.4983, 0.0583], ["Ga", 0.0017, 0.8355, 0.0582], ["Ga", 0.9999, 0.3341, 0.0551], ["N", 0.0, 0.5, 0.0701], ["N", 0.1667, 0.8333, 0.0701], ["N", 0.0, 0.0, 0.0701], ["N", 0.1667, 0.3333, 0.0701], ["N", 0.3333, 0.6667, 0.0701], ["N", 0.3333, 0.1667, 0.0701], ["N", 0.5, 0.5, 0.0701], ["N", 0.6667, 0.8333, 0.0701], ["N", 0.5, 0.0, 0.0701], ["N", 0.6667, 0.3333, 0.0701], ["N", 0.8333, 0.6667, 0.0701], ["N", 0.8333, 0.1667, 0.0701], ["Ga", 0.0, 0.5, 0.1125], ["Ga", 0.1667, 0.8333, 0.1125], ["Ga", 0.0, 0.0, 0.1125], ["Ga", 0.1667, 0.3333, 0.1125], ["Ga", 0.3333, 0.6667, 0.1125], ["Ga", 0.3333, 0.1667, 0.1125], ["Ga", 0.5, 0.5, 0.1125], ["Ga", 0.6667, 0.8333, 0.1125], ["Ga", 0.5, 0.0, 0.1125], ["Ga", 0.6667, 0.3333, 0.1125], ["Ga", 0.8333, 0.6667, 0.1125], ["Ga", 0.8333, 0.1667, 0.1125], ["N", 0.1667, 0.6667, 0.1264], ["N", 0.3333, 1.0, 0.1264], ["N", 0.1667, 0.1667, 0.1264], ["N", 0.3333, 0.5, 0.1264], ["N", 0.5, 0.8333, 0.1264], ["N", 0.5, 0.3333, 0.1264], ["N", 0.6667, 0.6667, 0.1264], ["N", 0.8333, 1.0, 0.1264], ["N", 0.6667, 0.1667, 0.1264], ["N", 0.8333, 0.5, 0.1264], ["N", 0.0, 0.8333, 0.1264], ["N", 1.0, 0.3333, 0.1264], ["Ga", 0.1667, 0.6667, 0.1688], ["Ga", 0.3333, 1.0, 0.1688], ["Ga", 0.1667, 0.1667, 0.1688], ["Ga", 0.3333, 0.5, 0.1688], ["Ga", 0.5, 0.8333, 0.1688], ["Ga", 0.5, 0.3333, 0.1688], ["Ga", 0.6667, 0.6667, 0.1688], ["Ga", 0.8333, 1.0, 0.1688], ["Ga", 0.6667, 0.1667, 0.1688], ["Ga", 0.8333, 0.5, 0.1688], ["Ga", 0.0, 0.8333, 0.1688], ["Ga", 1.0, 0.3333, 0.1688], ["N", 0.0, 0.5, 0.1826], ["N", 0.1667, 0.8333, 0.1826], ["N", 0.0, 0.0, 0.1826], ["N", 0.1667, 0.3333, 0.1826], ["N", 0.3333, 0.6667, 0.1826], ["N", 0.3333, 0.1667, 0.1826], ["N", 0.5, 0.5, 0.1826], ["N", 0.6667, 0.8333, 0.1826], ["N", 0.5, 0.0, 0.1826], ["N", 0.6667, 0.3333, 0.1826], ["N", 0.8333, 0.6667, 0.1826], ["N", 0.8333, 0.1667, 0.1826], ["Ga", 0.0, 0.5, 0.225], ["Ga", 0.1667, 0.8333, 0.225], ["Ga", 0.0, 0.0, 0.225], ["Ga", 0.1667, 0.3333, 0.225], ["Ga", 0.3333, 0.6667, 0.225], ["Ga", 0.3333, 0.1667, 0.225], ["Ga", 0.5, 0.5, 0.225], ["Ga", 0.6667, 0.8333, 0.225], ["Ga", 0.5, 0.0, 0.225], ["Ga", 0.6667, 0.3333, 0.225], ["Ga", 0.8333, 0.6667, 0.225], ["Ga", 0.8333, 0.1667, 0.225], ["N", 0.1667, 0.6667, 0.2389], ["N", 0.3333, 1.0, 0.2389], ["N", 0.1667, 0.1667, 0.2389], ["N", 0.3333, 0.5, 0.2389], ["N", 0.5, 0.8333, 0.2389], ["N", 0.5, 0.3333, 0.2389], ["N", 0.6667, 0.6667, 0.2389], ["N", 0.8333, 1.0, 0.2389], ["N", 0.6667, 0.1667, 0.2389], ["N", 0.8333, 0.5, 0.2389], ["N", 0.0, 0.8333, 0.2389], ["N", 1.0, 0.3333, 0.2389], ["H", 0.3333, 1.0, 0.261], ["H", 0.1667, 0.1667, 0.261], ["H", 0.3333, 0.5, 0.261], ["H", 0.5, 0.8333, 0.261], ["H", 0.6667, 0.6667, 0.261], ["H", 0.6667, 0.1667, 0.261], ["H", 0.8333, 0.5, 0.261], ["H", 0.0, 0.8333, 0.261], ["H", 1.0, 0.3333, 0.261], ["Nd", 0.1178, 0.9609, 0.683], ["O", 0.8084, 0.4184, 0.8534], ["O", 0.1741, 0.3309, 0.9574], ["O", 0.9161, 0.1445, 0.8416], ["O", 0.309, 0.6458, 0.9617], ["O", 0.2978, 0.0399, 0.9071], ["O", 0.5202, 0.1399, 0.7622], ["Nd", 0.7334, 0.1645, 0.8664], ["Nd", 0.7106, 0.6317, 0.6761], ["Hf", 0.5239, 0.8346, 0.676], ["Hf", 0.3287, 0.4936, 0.6716], ["O", 0.3716, 0.298, 0.8579], ["O", 0.6405, 0.233, 0.6966], ["O", 0.5932, 0.4741, 0.8227], ["O", 0.3474, 0.085, 0.7012], ["O", 0.728, 0.1997, 0.8132], ["O", 0.9838, 0.0014, 0.6472], ["O", 0.1152, 0.1046, 0.8759], ["O", 0.1359, 0.0296, 0.7508], ["Nd", 0.078, 0.3378, 0.7259], ["Nd", 0.1038, 0.0695, 0.9285], ["O", 0.9966, 0.3503, 0.7983], ["O", 0.8315, 0.1706, 0.9583], ["O", 0.9332, 0.9937, 0.7981], ["Hf", 0.8699, 0.0594, 0.6722], ["O", 0.4375, 0.8056, 0.9085], ["O", 0.3714, 0.6789, 0.6486], ["Hf", 0.4769, 0.1408, 0.6681], ["O", 0.0412, 0.6684, 0.9719], ["O", 0.483, 0.0038, 0.9594], ["O", 0.4935, 0.1304, 0.854], ["O", 0.4209, 0.7848, 0.8194], ["O", 0.6459, 0.3114, 0.6452], ["O", 0.9896, 0.4712, 0.6446], ["O", 0.3994, 0.4093, 0.7704], ["O", 0.6562, 0.7526, 0.8235], ["O", 0.1758, 0.8153, 0.6491], ["Nd", 0.1331, 0.3195, 0.8668], ["Nd", 0.8887, 0.595, 0.7374], ["Hf", 0.8139, 0.3302, 0.669], ["O", 0.8242, 0.174, 0.6444], ["O", 0.6975, 0.9363, 0.88], ["Nd", 0.8949, 0.9379, 0.7432], ["O", 0.2845, 0.1257, 0.9619], ["Hf", 0.8627, 0.4157, 0.8125], ["O", 0.6894, 0.8574, 0.6495], ["O", 0.6284, 0.6342, 0.8902], ["O", 0.3122, 0.4815, 0.8997], ["O", 0.8854, 0.2408, 0.697], ["Hf", 0.3341, 0.5008, 0.9412], ["Nd", 0.4731, 0.0399, 0.8063], ["O", 0.9444, 0.2809, 0.8946], ["Nd", 0.5011, 0.2147, 0.9398], ["Nd", 0.8953, 0.3942, 0.93], ["O", 0.2631, 0.8333, 0.7711], ["Hf", 0.5562, 0.7839, 0.7909], ["O", 0.657, 0.8078, 0.9585], ["O", 0.503, 0.9885, 0.6499], ["O", 0.6468, 0.6922, 0.7668], ["O", 0.3229, 0.1544, 0.8039], ["Nd", 0.208, 0.5817, 0.7976], ["O", 0.507, 0.6618, 0.6973], ["O", 0.6619, 0.98, 0.7814], ["Hf", 0.3917, 0.3571, 0.8139], ["O", 0.7845, 0.49, 0.7843], ["Nd", 0.7753, 0.6968, 0.9317], ["O", 0.895, 0.1612, 0.7537], ["Nd", 0.4881, 0.7111, 0.8703], ["O", 0.1031, 0.6158, 0.9063], ["O", 0.6616, 0.206, 0.9107], ["O", 0.2871, 0.4533, 0.826], ["O", 0.9589, 0.9224, 0.9617], ["O", 0.4405, 0.8786, 0.7108], ["Hf", 0.7501, 0.6497, 0.801], ["O", 0.7108, 0.9525, 0.7005], ["O", 0.6304, 0.5112, 0.7224], ["O", 0.1793, 0.3485, 0.6485], ["O", 0.4928, 0.4827, 0.9573], ["O", 0.4901, 0.4972, 0.6489], ["Nd", 0.3611, 0.195, 0.7445], ["O", 0.4023, 0.6764, 0.758], ["Nd", 0.1081, 0.9135, 0.7964], ["Nd", 0.6636, 0.0996, 0.7326], ["O", 0.1968, 0.5627, 0.6932], ["O", 0.1033, 0.5513, 0.7495], ["O", 0.8843, 0.667, 0.6465], ["O", 0.8905, 0.736, 0.8319], ["O", 0.3179, 0.4016, 0.7123], ["Nd", 0.0013, 0.6687, 0.87], ["O", 0.3242, 0.143, 0.6463], ["O", 0.7057, 0.3691, 0.963], ["O", 0.9118, 0.7564, 0.7713], ["O", 0.0443, 0.5915, 0.8241], ["O", 0.1237, 0.7571, 0.7095], ["Nd", 0.6183, 0.4308, 0.8727], ["O", 0.8922, 0.5108, 0.6917], ["O", 0.017, 0.0971, 0.7022], ["O", 0.9493, 0.8411, 0.9006], ["Hf", 0.2671, 0.7424, 0.7346], ["Nd", 0.6582, 0.982, 0.931], ["Hf", 0.2967, 0.086, 0.8656], ["O", 0.8876, 0.786, 0.7076], ["Hf", 0.4889, 0.5543, 0.7371], ["O", 0.8015, 0.527, 0.9071], ["Nd", 0.8798, 0.9222, 0.8568], ["Hf", 0.8706, 0.1367, 0.798], ["O", 0.1917, 0.908, 0.8446], ["Nd", 0.2589, 0.7989, 0.9323], ["Hf", 0.0842, 0.6367, 0.6721]]}, "structure_after_r2scan": {"lattice_angstrom": [[9.567, 5.524, 0.0], [-9.567, 5.524, 0.0], [0.0, 0.0, 46.171]], "sites_fractional": [["Ga", 0.0005, 0.4989, 0.6053], ["Ga", 0.1669, 0.8348, 0.6095], ["Ga", 0.9987, 0.0017, 0.6086], ["Ga", 0.1677, 0.336, 0.6092], ["Ga", 0.338, 0.6708, 0.6087], ["Ga", 0.3301, 0.1667, 0.6072], ["Ga", 0.5003, 0.502, 0.6096], ["Ga", 0.6702, 0.8365, 0.6086], ["Ga", 0.5002, 0.0002, 0.6078], ["Ga", 0.6636, 0.3346, 0.6053], ["Ga", 0.8391, 0.6665, 0.6083], ["Ga", 0.8325, 0.1698, 0.6055], ["N", 0.17, 0.6693, 0.5947], ["N", 0.3336, 0.9991, 0.5942], ["N", 0.1647, 0.1686, 0.5943], ["N", 0.335, 0.5034, 0.5945], ["N", 0.5032, 0.8361, 0.5944], ["N", 0.4968, 0.3358, 0.5938], ["N", 0.6692, 0.6683, 0.5952], ["N", 0.8333, 0.002, 0.5937], ["N", 0.6634, 0.166, 0.593], ["N", 0.8332, 0.4985, 0.5926], ["N", 0.0031, 0.8374, 0.5943], ["N", 0.0026, 0.3335, 0.593], ["Ga", 0.168, 0.6679, 0.5519], ["Ga", 0.3331, 0.9994, 0.5519], ["Ga", 0.166, 0.1671, 0.552], ["Ga", 0.3336, 0.5004, 0.5522], ["Ga", 0.5006, 0.8337, 0.5518], ["Ga", 0.499, 0.3342, 0.5515], ["Ga", 0.6669, 0.6667, 0.5524], ["Ga", 0.8334, 0.9997, 0.5516], ["Ga", 0.6658, 0.1661, 0.551], ["Ga", 0.8333, 0.5003, 0.5509], ["Ga", 0.0007, 0.8341, 0.5521], ["Ga", 0.0012, 0.3334, 0.5511], ["N", 0.0, 0.5, 0.5376], ["N", 0.1667, 0.8333, 0.5376], ["N", 0.0, 0.0, 0.5376], ["N", 0.1667, 0.3333, 0.5376], ["N", 0.3333, 0.6667, 0.5376], ["N", 0.3333, 0.1667, 0.5376], ["N", 0.5, 0.5, 0.5376], ["N", 0.6667, 0.8333, 0.5376], ["N", 0.5, 0.0, 0.5376], ["N", 0.6667, 0.3333, 0.5376], ["N", 0.8333, 0.6667, 0.5376], ["N", 0.8333, 0.1667, 0.5376], ["Ga", 0.0, 0.5, 0.4952], ["Ga", 0.1667, 0.8333, 0.4952], ["Ga", 0.0, 0.0, 0.4952], ["Ga", 0.1667, 0.3333, 0.4952], ["Ga", 0.3333, 0.6667, 0.4952], ["Ga", 0.3333, 0.1667, 0.4952], ["Ga", 0.5, 0.5, 0.4952], ["Ga", 0.6667, 0.8333, 0.4952], ["Ga", 0.5, 0.0, 0.4952], ["Ga", 0.6667, 0.3333, 0.4952], ["Ga", 0.8333, 0.6667, 0.4952], ["Ga", 0.8333, 0.1667, 0.4952], ["N", 0.1667, 0.6667, 0.4813], ["N", 0.3333, 1.0, 0.4813], ["N", 0.1667, 0.1667, 0.4813], ["N", 0.3333, 0.5, 0.4813], ["N", 0.5, 0.8333, 0.4813], ["N", 0.5, 0.3333, 0.4813], ["N", 0.6667, 0.6667, 0.4813], ["N", 0.8333, 1.0, 0.4813], ["N", 0.6667, 0.1667, 0.4813], ["N", 0.8333, 0.5, 0.4813], ["N", 0.0, 0.8333, 0.4813], ["N", 1.0, 0.3333, 0.4813], ["Ga", 0.1667, 0.6667, 0.4389], ["Ga", 0.3333, 1.0, 0.4389], ["Ga", 0.1667, 0.1667, 0.4389], ["Ga", 0.3333, 0.5, 0.4389], ["Ga", 0.5, 0.8333, 0.4389], ["Ga", 0.5, 0.3333, 0.4389], ["Ga", 0.6667, 0.6667, 0.4389], ["Ga", 0.8333, 1.0, 0.4389], ["Ga", 0.6667, 0.1667, 0.4389], ["Ga", 0.8333, 0.5, 0.4389], ["Ga", 0.0, 0.8333, 0.4389], ["Ga", 1.0, 0.3333, 0.4389], ["N", 0.0, 0.5, 0.4251], ["N", 0.1667, 0.8333, 0.4251], ["N", 0.0, 0.0, 0.4251], ["N", 0.1667, 0.3333, 0.4251], ["N", 0.3333, 0.6667, 0.4251], ["N", 0.3333, 0.1667, 0.4251], ["N", 0.5, 0.5, 0.4251], ["N", 0.6667, 0.8333, 0.4251], ["N", 0.5, 0.0, 0.4251], ["N", 0.6667, 0.3333, 0.4251], ["N", 0.8333, 0.6667, 0.4251], ["N", 0.8333, 0.1667, 0.4251], ["Ga", 0.0, 0.5, 0.3827], ["Ga", 0.1667, 0.8333, 0.3827], ["Ga", 0.0, 0.0, 0.3827], ["Ga", 0.1667, 0.3333, 0.3827], ["Ga", 0.3333, 0.6667, 0.3827], ["Ga", 0.3333, 0.1667, 0.3827], ["Ga", 0.5, 0.5, 0.3827], ["Ga", 0.6667, 0.8333, 0.3827], ["Ga", 0.5, 0.0, 0.3827], ["Ga", 0.6667, 0.3333, 0.3827], ["Ga", 0.8333, 0.6667, 0.3827], ["Ga", 0.8333, 0.1667, 0.3827], ["N", 0.1667, 0.6667, 0.3688], ["N", 0.3333, 1.0, 0.3688], ["N", 0.1667, 0.1667, 0.3688], ["N", 0.3333, 0.5, 0.3688], ["N", 0.5, 0.8333, 0.3688], ["N", 0.5, 0.3333, 0.3688], ["N", 0.6667, 0.6667, 0.3688], ["N", 0.8333, 1.0, 0.3688], ["N", 0.6667, 0.1667, 0.3688], ["N", 0.8333, 0.5, 0.3688], ["N", 0.0, 0.8333, 0.3688], ["N", 1.0, 0.3333, 0.3688], ["H", 0.3333, 1.0, 0.3467], ["H", 0.1667, 0.1667, 0.3467], ["H", 0.3333, 0.5, 0.3467], ["H", 0.5, 0.8333, 0.3467], ["H", 0.6667, 0.6667, 0.3467], ["H", 0.6667, 0.1667, 0.3467], ["H", 0.8333, 0.5, 0.3467], ["H", 0.0, 0.8333, 0.3467], ["H", 1.0, 0.3333, 0.3467], ["Ga", 0.0003, 0.5147, 0.0025], ["Ga", 0.152, 0.8189, 0.0039], ["Ga", 0.9901, 0.9904, 0.9987], ["Ga", 0.1647, 0.3317, 0.9973], ["Ga", 0.3354, 0.6673, 0.0007], ["Ga", 0.3198, 0.1576, 0.0004], ["Ga", 0.5044, 0.4957, 0.9972], ["Ga", 0.6688, 0.832, 0.9963], ["Ga", 0.4984, 0.0007, 0.9993], ["Ga", 0.671, 0.3348, 0.0019], ["Ga", 0.8504, 0.6616, 0.0016], ["Ga", 0.8339, 0.1708, 0.9968], ["N", 0.1735, 0.6667, 0.0163], ["N", 0.3255, 0.9913, 0.0133], ["N", 0.1557, 0.1632, 0.0131], ["N", 0.3366, 0.4979, 0.0121], ["N", 0.503, 0.8339, 0.0126], ["N", 0.4944, 0.3264, 0.0128], ["N", 0.6744, 0.6638, 0.0106], ["N", 0.8299, 0.0009, 0.0125], ["N", 0.6657, 0.1644, 0.0138], ["N", 0.8308, 0.4948, 0.018], ["N", 0.9983, 0.8348, 0.0164], ["N", 0.0025, 0.3416, 0.0114], ["Ga", 0.168, 0.6665, 0.0579], ["Ga", 0.3331, 0.9992, 0.0561], ["Ga", 0.1643, 0.1661, 0.0556], ["Ga", 0.3336, 0.4989, 0.0552], ["Ga", 0.5013, 0.834, 0.0553], ["Ga", 0.4992, 0.333, 0.0556], ["Ga", 0.6678, 0.6666, 0.0547], ["Ga", 0.8325, 0.0002, 0.0549], ["Ga", 0.6672, 0.1661, 0.0558], ["Ga", 0.8327, 0.4995, 0.0585], ["Ga", 0.9994, 0.8343, 0.0577], ["Ga", 0.0002, 0.3338, 0.055], ["N", 0.0, 0.5, 0.0701], ["N", 0.1667, 0.8333, 0.0701], ["N", 0.0, 0.0, 0.0701], ["N", 0.1667, 0.3333, 0.0701], ["N", 0.3333, 0.6667, 0.0701], ["N", 0.3333, 0.1667, 0.0701], ["N", 0.5, 0.5, 0.0701], ["N", 0.6667, 0.8333, 0.0701], ["N", 0.5, 0.0, 0.0701], ["N", 0.6667, 0.3333, 0.0701], ["N", 0.8333, 0.6667, 0.0701], ["N", 0.8333, 0.1667, 0.0701], ["Ga", 0.0, 0.5, 0.1125], ["Ga", 0.1667, 0.8333, 0.1125], ["Ga", 0.0, 0.0, 0.1125], ["Ga", 0.1667, 0.3333, 0.1125], ["Ga", 0.3333, 0.6667, 0.1125], ["Ga", 0.3333, 0.1667, 0.1125], ["Ga", 0.5, 0.5, 0.1125], ["Ga", 0.6667, 0.8333, 0.1125], ["Ga", 0.5, 0.0, 0.1125], ["Ga", 0.6667, 0.3333, 0.1125], ["Ga", 0.8333, 0.6667, 0.1125], ["Ga", 0.8333, 0.1667, 0.1125], ["N", 0.1667, 0.6667, 0.1264], ["N", 0.3333, 1.0, 0.1264], ["N", 0.1667, 0.1667, 0.1264], ["N", 0.3333, 0.5, 0.1264], ["N", 0.5, 0.8333, 0.1264], ["N", 0.5, 0.3333, 0.1264], ["N", 0.6667, 0.6667, 0.1264], ["N", 0.8333, 1.0, 0.1264], ["N", 0.6667, 0.1667, 0.1264], ["N", 0.8333, 0.5, 0.1264], ["N", 0.0, 0.8333, 0.1264], ["N", 1.0, 0.3333, 0.1264], ["Ga", 0.1667, 0.6667, 0.1688], ["Ga", 0.3333, 1.0, 0.1688], ["Ga", 0.1667, 0.1667, 0.1688], ["Ga", 0.3333, 0.5, 0.1688], ["Ga", 0.5, 0.8333, 0.1688], ["Ga", 0.5, 0.3333, 0.1688], ["Ga", 0.6667, 0.6667, 0.1688], ["Ga", 0.8333, 1.0, 0.1688], ["Ga", 0.6667, 0.1667, 0.1688], ["Ga", 0.8333, 0.5, 0.1688], ["Ga", 0.0, 0.8333, 0.1688], ["Ga", 1.0, 0.3333, 0.1688], ["N", 0.0, 0.5, 0.1826], ["N", 0.1667, 0.8333, 0.1826], ["N", 0.0, 0.0, 0.1826], ["N", 0.1667, 0.3333, 0.1826], ["N", 0.3333, 0.6667, 0.1826], ["N", 0.3333, 0.1667, 0.1826], ["N", 0.5, 0.5, 0.1826], ["N", 0.6667, 0.8333, 0.1826], ["N", 0.5, 0.0, 0.1826], ["N", 0.6667, 0.3333, 0.1826], ["N", 0.8333, 0.6667, 0.1826], ["N", 0.8333, 0.1667, 0.1826], ["Ga", 0.0, 0.5, 0.225], ["Ga", 0.1667, 0.8333, 0.225], ["Ga", 0.0, 0.0, 0.225], ["Ga", 0.1667, 0.3333, 0.225], ["Ga", 0.3333, 0.6667, 0.225], ["Ga", 0.3333, 0.1667, 0.225], ["Ga", 0.5, 0.5, 0.225], ["Ga", 0.6667, 0.8333, 0.225], ["Ga", 0.5, 0.0, 0.225], ["Ga", 0.6667, 0.3333, 0.225], ["Ga", 0.8333, 0.6667, 0.225], ["Ga", 0.8333, 0.1667, 0.225], ["N", 0.1667, 0.6667, 0.2389], ["N", 0.3333, 1.0, 0.2389], ["N", 0.1667, 0.1667, 0.2389], ["N", 0.3333, 0.5, 0.2389], ["N", 0.5, 0.8333, 0.2389], ["N", 0.5, 0.3333, 0.2389], ["N", 0.6667, 0.6667, 0.2389], ["N", 0.8333, 1.0, 0.2389], ["N", 0.6667, 0.1667, 0.2389], ["N", 0.8333, 0.5, 0.2389], ["N", 0.0, 0.8333, 0.2389], ["N", 1.0, 0.3333, 0.2389], ["H", 0.3333, 1.0, 0.261], ["H", 0.1667, 0.1667, 0.261], ["H", 0.3333, 0.5, 0.261], ["H", 0.5, 0.8333, 0.261], ["H", 0.6667, 0.6667, 0.261], ["H", 0.6667, 0.1667, 0.261], ["H", 0.8333, 0.5, 0.261], ["H", 0.0, 0.8333, 0.261], ["H", 1.0, 0.3333, 0.261], ["Nd", 0.1275, 0.9793, 0.6843], ["O", 0.8082, 0.4539, 0.8522], ["O", 0.1806, 0.3367, 0.9561], ["O", 0.9304, 0.1794, 0.8417], ["O", 0.3079, 0.6584, 0.9605], ["O", 0.306, 0.0564, 0.9072], ["O", 0.5324, 0.1632, 0.7609], ["Nd", 0.7524, 0.2046, 0.8661], ["Nd", 0.7147, 0.6784, 0.6765], ["Hf", 0.5253, 0.8502, 0.6762], ["Hf", 0.331, 0.5037, 0.6725], ["O", 0.3813, 0.3222, 0.8574], ["O", 0.6469, 0.2426, 0.697], ["O", 0.5956, 0.5105, 0.8219], ["O", 0.3525, 0.1103, 0.7019], ["O", 0.7378, 0.2304, 0.8139], ["O", 0.9842, 0.0095, 0.6485], ["O", 0.1271, 0.1381, 0.8783], ["O", 0.1482, 0.0501, 0.7517], ["Nd", 0.0861, 0.3687, 0.7274], ["Nd", 0.1161, 0.0818, 0.9283], ["O", 0.0033, 0.3805, 0.7966], ["O", 0.8396, 0.1885, 0.9577], ["O", 0.9515, 0.0301, 0.7986], ["Hf", 0.8881, 0.0871, 0.6743], ["O", 0.4489, 0.8424, 0.9061], ["O", 0.3651, 0.6892, 0.6496], ["Hf", 0.4813, 0.1534, 0.6689], ["O", 0.9943, 0.6529, 0.9744], ["O", 0.4909, 0.019, 0.9592], ["O", 0.5017, 0.1515, 0.854], ["O", 0.4272, 0.8062, 0.8209], ["O", 0.6474, 0.315, 0.6452], ["O", 0.9932, 0.4885, 0.6452], ["O", 0.4115, 0.4287, 0.77], ["O", 0.6728, 0.7945, 0.8241], ["O", 0.1629, 0.8231, 0.6498], ["Nd", 0.1452, 0.3476, 0.8669], ["Nd", 0.89, 0.63, 0.7362], ["Hf", 0.819, 0.3475, 0.67], ["O", 0.8291, 0.1883, 0.6453], ["O", 0.7147, 0.9755, 0.8805], ["Nd", 0.9198, 0.974, 0.7445], ["O", 0.2929, 0.1338, 0.9615], ["Hf", 0.8721, 0.4479, 0.8122], ["O", 0.679, 0.854, 0.6492], ["O", 0.6433, 0.6716, 0.8874], ["O", 0.3244, 0.5127, 0.8989], ["O", 0.8989, 0.2622, 0.6973], ["Hf", 0.3363, 0.5133, 0.9405], ["Nd", 0.4874, 0.0698, 0.8056], ["O", 0.9612, 0.338, 0.8917], ["Nd", 0.5098, 0.227, 0.9395], ["Nd", 0.8935, 0.4246, 0.9292], ["O", 0.2758, 0.865, 0.7742], ["Hf", 0.5634, 0.8119, 0.7916], ["O", 0.6603, 0.8243, 0.9566], ["O", 0.5001, 0.9968, 0.65], ["O", 0.6527, 0.7194, 0.7677], ["O", 0.3353, 0.1759, 0.8033], ["Nd", 0.2143, 0.6072, 0.7985], ["O", 0.5038, 0.6786, 0.6981], ["O", 0.6661, 0.0079, 0.7821], ["Hf", 0.396, 0.3787, 0.8132], ["O", 0.7967, 0.5252, 0.7842], ["Nd", 0.7821, 0.7267, 0.9288], ["O", 0.9007, 0.1821, 0.7536], ["Nd", 0.5088, 0.7542, 0.8687], ["O", 0.0971, 0.6523, 0.9087], ["O", 0.6723, 0.2193, 0.9112], ["O", 0.2827, 0.4669, 0.8245], ["O", 0.964, 0.9303, 0.9606], ["O", 0.452, 0.9021, 0.7121], ["Hf", 0.7619, 0.6844, 0.8013], ["O", 0.7201, 0.9697, 0.6994], ["O", 0.6463, 0.5502, 0.7219], ["O", 0.1829, 0.3589, 0.6488], ["O", 0.4938, 0.4929, 0.9561], ["O", 0.4955, 0.5143, 0.6498], ["Nd", 0.3696, 0.2159, 0.7454], ["O", 0.4071, 0.6996, 0.7596], ["Nd", 0.1169, 0.9385, 0.7974], ["Nd", 0.6714, 0.113, 0.7325], ["O", 0.1982, 0.568, 0.694], ["O", 0.119, 0.582, 0.7511], ["O", 0.8552, 0.6551, 0.6468], ["O", 0.9024, 0.7726, 0.8321], ["O", 0.3211, 0.4188, 0.7142], ["Nd", 0.9993, 0.6937, 0.8697], ["O", 0.3258, 0.1483, 0.6465], ["O", 0.7035, 0.3782, 0.9637], ["O", 0.9221, 0.7895, 0.7716], ["O", 0.0532, 0.6188, 0.8255], ["O", 0.1352, 0.7798, 0.7102], ["Nd", 0.6207, 0.4665, 0.8707], ["O", 0.9081, 0.5227, 0.6948], ["O", 0.0358, 0.1236, 0.7034], ["O", 0.9565, 0.8681, 0.8986], ["Hf", 0.2774, 0.7748, 0.7374], ["Nd", 0.6658, 0.0072, 0.9301], ["Hf", 0.308, 0.1097, 0.8658], ["O", 0.9014, 0.8156, 0.7078], ["Hf", 0.4959, 0.5785, 0.7378], ["O", 0.7911, 0.5421, 0.9077], ["Nd", 0.8947, 0.9586, 0.8566], ["Hf", 0.88, 0.1674, 0.7982], ["O", 0.1891, 0.9337, 0.846], ["Nd", 0.277, 0.827, 0.9305], ["Hf", 0.0924, 0.648, 0.6741]]}, "definitions": "The barrier for holes is the channel's valence edge less the insulator's, and that for electrons is the insulator's conduction edge less the channel's. By our own rule, the glass's valence edge passes over one filled level for every 20 anions, which in oxides usually puts it 0.2 to 0.7 eV under the highest, and with nitrogen can put it further. Its conduction edge passes over up to as many empty levels that are spread over fewer than ten atoms.", "run_times": ["r²SCAN and HSE06 on the channel's crystal in our DFT code (4 atoms): 11 s on 16 vCPUs (Intel Xeon).", "melt, quench and vibrations of the glass with PET-MAD, 6 runs (100 atoms): 715 to 1,890 s each on 4 vCPUs (AMD EPYC, Intel Xeon).", "r²SCAN relaxation of the glass in our DFT code, 6 runs (100 atoms): 227 to 576 s each on 16 vCPUs (AMD EPYC, Intel Xeon).", "levels of the glass in our DFT code, once with HSE06 and twice with dielectric-dependent PBE0, 6 runs (100 atoms): 357 to 734 s each on 16 vCPUs (AMD EPYC, Intel Xeon).", "melt and quench of the insulator on the channel with PET-MAD, 10 runs (277 atoms): 622 to 1,623 s each on 16 vCPUs (AMD EPYC, Intel Xeon).", "r²SCAN relaxation of the stack in our DFT code, 10 runs (367 atoms): 626 to 1,255 s each on 16 vCPUs (AMD EPYC, Intel Xeon)."]}